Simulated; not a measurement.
{"step": "Zn(C2H5)2* → Zn(C2H5)* + C2H5*", "covered_by": "Zn*, 16 in the cell, or 14.3 a nm²", "face": "Mo(110)", "about": "Part of a network of reactions for the thermal atomic layer deposition of Mo on itself. The slab was cut from the crystal at rev-vdW-DF2's lattice (a = 3.149 Å), and is 6.7 Å thick, with its lowest 50% of atoms held. In rev-vdW-DF2's tests of this slab with Cl, CO and an adatom, a finer k-mesh than the energies' moved an energy of adsorption by up to 0.03 eV (1.5%), a wider cell (where the site was the same) by 0.02 eV (0.8%), and more held layers by 0.02 eV (0.9%), where the percentages are of those energies' mean size. ", "method": "Plane-wave PAW DFT in our DFT code. rev-vdW-DF2 made the structures and vibrations, from starts that learned potentials proposed, and r²SCAN+rVV10, optB88-vdW and RPBE are single points on those structures. optB88-vdW is close kin to rev-vdW-DF2, so their agreement shows little. RPBE has no dispersion, so it binds large fragments too weakly, to the slab and to each other. A star marks what is adsorbed. Energies are electronic, with no zero-point energy unless they say so. PET-MAD ran with D3 dispersion. The slab is Mo64, with its lowest 32 atoms held, in a cell of 1.12 nm² by 27.5 Å, with a dipole correction. Its k-mesh is 2×2 shifted for structures and 3×3 for energies, which are extrapolated from a Gaussian smearing of 0.2 eV. Each energy had a search for lower electronic states. rev-vdW-DF2's also tested for a magnet, and the other methods have spin only where it found one. In a bond or a structure the slab's atoms are marked (s) and the layer's (l), and z is from the slab's highest atom under the layer alone. Atoms count as bonded within 1.22 times the sum of their covalent radii plus 0.1 Å, and hollows of different stacking aren't told apart. Wavenumbers are with the slab held still, so by the reduced mass the stretch of a bond to one of its atoms is too low, by up to about half where that atom is much the lighter. The layer is held still too, so the stretch of a heavy atom's bond to one of its light atoms can be several times too low. The layer serves as the surface. Its atoms stay near their places in the lowest arrangement found in which all touch the slab, and none of the slab's moves by over about 1.8 Å. Each energy is taken against that layer alone. Whatever the equation names is added to the whole layer. Whether such a layer would form, or last at a process's temperature, isn't tested here. Each reactant and product is at its lowest found, in a cell of its own with the whole layer.", "the_layer_alone_in_rev-vdW-DF2": {"copies_by_their_bonds": {"Zn to 4 Mo": 16}, "contacts_of_bonding_length_between_copies": {"Zn–Zn": 32}}, "search": "The learned potential PET-MAD began 18 scans and 40 guesses with the bonds half made, and refined the lowest. DFT tried 3 of its lowest paths, and a lower one may exist. Moves between sites are taken to be faster than the step.", "known_errors": ["Against 15 barriers of small molecules on Ru, Rh, Ir and NiAl, derived from measurements (three are those of functionals that match molecular beams, one of them RPBE), the mean absolute error was 0.41 eV (46% of the mean size) in rev-vdW-DF2, 0.50 (55%) in r²SCAN+rVV10, 0.35 (39%) in optB88-vdW and 0.16 (18%) in RPBE. On average rev-vdW-DF2 put the 7 from the gas 0.56 eV (77%) too low, the 5 splittings on the surface 0.29 eV (31%) too low and the 3 recombinations 0.28 eV (22%) too high. In rev-vdW-DF2, 29 differences between them of over 0.2 eV (0.87 on average) were 58% off, and 86% had the right sign. So rev-vdW-DF2 missed our pass mark (0.2 eV and 25%, with differences under 50% off and 85% right in sign). RPBE met it. Trends between faces are barely tested. No measured case had a halogen, a precursor or a large ligand, or was on Mo or a silicide.", "In all 26 whole reactions that were checked against tabulated enthalpies (of metal halides, carbonyls and RuO₄), all four methods put the way from the gaseous precursor to the film too far uphill, by a mean 1.6 to 1.9 eV a molecule (47% to 57% of the mean size). Their spread doesn't show this error, and how it's shared among the steps is unknown.", "That check is of clean faces. Among spectators only two values were checked, water's binding among O on Ru and CO's barrier to burning among O on Rh (with 0.44 of a layer, against the measured 0.5), and the mean absolute error was 0.18 eV (20% of the mean size) in rev-vdW-DF2, 0.33 (37%) in r²SCAN+rVV10, 0.18 (21%) in optB88-vdW and 0.27 (30%) in RPBE. These are too few for a pass.", "A lower arrangement may exist. A fragment that is no step's reactant has seldom had such a start.", "Of 161 random states and tops on covered faces, a search twice as long from another seed found one lower by over 0.1 eV for 29 (18%), by 1.12 eV at most, and only a higher one for 25. It found one for 1 of the 2 that had none.", "In 14 random cases with no spin in the narrower cells, VASP's r²SCAN+rVV10 gave the saddles' heights over their two ends within 0.008 eV of this program's on average (1.0% of their mean size), and 0.04 eV at worst."], "outcome": "The top is a saddle that was converged on DFT's forces, with a negative curvature along its mode. DFT relaxations from its two sides gave the structures before and after it. Those could stop at 0.05 eV/Å, so either may be a shelf and no true minimum.", "top_above_the_reactants_eV": {"covered": {"rev-vdW-DF2": 0.13, "r²SCAN+rVV10": 0.14, "optB88-vdW": 0.12, "RPBE": 0.12, "range": "0.02 eV, 16% of their mean size (0.02 eV without RPBE)"}, "clean": {"rev-vdW-DF2": 0.04, "r²SCAN+rVV10": 0.09, "optB88-vdW": 0.01, "RPBE": -0.08}}, "top_above_the_free_molecule_eV": {"covered": {"rev-vdW-DF2": -0.51, "r²SCAN+rVV10": -0.84, "optB88-vdW": -0.61, "RPBE": 0.51, "range": "1.35 eV, 219% of their mean size (0.33 eV without RPBE)", "signs": "differ, but only by RPBE's"}, "clean": {"rev-vdW-DF2": -1.65, "r²SCAN+rVV10": -1.93, "optB88-vdW": -1.7, "RPBE": -0.53}}, "rise_of_the_top_from_the_clean_face_eV": {"rev-vdW-DF2": 1.14, "r²SCAN+rVV10": 1.09, "optB88-vdW": 1.09, "RPBE": 1.03, "range": "0.11 eV, 10% of their mean size (0.05 eV without RPBE)", "signs": "agree"}, "rates": {"about": "By transition-state theory, at kT/h over the highest in free energy of the top and the two sides, with no tunnelling, diffusion or count of equivalent paths. Where two fragments meet, a constant is per site, and is to be multiplied by both coverages. The adsorbate's atoms vibrate harmonically on a rigid slab, with imaginary modes and those under 50 cm⁻¹ raised to that, which understates the entropy of what is loosely bound. They leave out the layer's own vibrations and the entropy of its arrangements. The products apart have no energy here, so no rise to them is counted.", "°C": [200, 300, 400], "forward": {"rev-vdW-DF2_zero_point_change_to_the_top_eV": 0.0, "rev-vdW-DF2_prefactor_over_the_top_at_300_°C_per_s": "1.1e+12", "log10_rate_constant_per_s": {"rev-vdW-DF2": [10.7, 10.9, 11.1], "r²SCAN+rVV10": [10.6, 10.8, 11.0], "optB88-vdW": [10.8, 11.0, 11.1], "RPBE": [10.8, 11.0, 11.2], "range": [0.2, 0.2, 0.2], "range_without_RPBE": [0.2, 0.2, 0.1]}}, "from_the_gas": {"about": "Of an ideal gas that is trapped at every collision, and then either leaves or takes this step, on 15 sites a nm².", "collisions_per_site_and_s_at_10_Pa": [7300.0, 6600.0, 6100.0], "log10_chance_per_collision": {"rev-vdW-DF2": [-0.1, -0.3, -0.6], "r²SCAN+rVV10": [0.0, 0.0, 0.0], "optB88-vdW": [0.0, -0.1, -0.2], "RPBE": [-10.0, -8.9, -8.1], "range": [10.0, 8.9, 8.1], "range_without_RPBE": [0.1, 0.3, 0.6]}}}, "in_rev-vdW-DF2": {"apart": {"Zn(C2H5)2*": "Zn to 2 Zn"}, "along_the_path": {"before": {"eV_against_the_top_on_the_structures_mesh": -0.12, "parting_Zn1–C2_Å": 2.02, "bonded": "Zn to 2 Zn"}, "top": {"eV_against_the_top_on_the_structures_mesh": 0.0, "parting_Zn1–C2_Å": 2.52, "bonded": "Zn to 3 Zn; C to 1 Zn"}, "after": {"eV_against_the_top_on_the_structures_mesh": -0.22, "parting_Zn1–C2_Å": 4.23, "bonded": "Zn to 3 Zn; C to 1 Zn"}}, "at_the_top": {"bonds_to_the_slab_Å": {"Zn1–Zn(l)": [2.56, 2.64, 2.69], "C2–Zn(l)": [2.13]}, "own_bonds_Å": {"C2–C5": 1.53, "Zn1–C9": 1.99, "C9–C12": 1.53}, "bader_charge_e": -0.21, "bader_charges_e": {"Zn1": 0.46, "C2": -0.32, "C5": 0.02, "C9": -0.26, "C12": 0.04}, "work_function_eV": {"the_layer_alone": 4.59, "with_it": 4.39}, "wavenumbers_cm-1": "42i 17 45 53 55 67 111 114 162 199 209 225 250 362 479 531 604 861 893 926 930 981 992 1125 1130 1189 1208 1359 1360 1388 1402 1423 1434 1443 1451 2870 2892 2915 2917 2934 2946 2963 2965 2972 2995", "structure_Å": "Zn1 0.00 0.00 4.25; C2 2.09 1.38 4.50; H3 2.12 0.45 5.10; H4 3.16 1.59 4.33; C5 1.46 2.53 5.28; H6 1.95 2.68 6.26; H7 0.39 2.39 5.47; H8 1.55 3.49 4.73; C9 -0.50 -0.51 6.11; H10 -1.18 -1.37 5.98; H11 -1.10 0.32 6.51; C12 0.66 -0.86 7.03; H13 1.28 -1.67 6.63; H14 1.32 0.00 7.21; H15 0.30 -1.20 8.02; Zn(l) -1.19 1.15 2.20; Zn(l) 1.59 1.19 2.44; Zn(l) -0.27 -1.46 2.17"}}, "notes": ["Where a top lies below the reactants or the products, the barrier is only the rise to the higher of those.", "In RPBE the reactant lies above the free molecule at this structure, so barriers and rates from that state mean little there."], "doubts": ["Some of these results are doubtful; see the notes after them."], "notes_on_the_results": {"doubts": ["In rev-vdW-DF2 1 of 5 starts of Zn(C2H5)2* on the clean face didn't stay as they were. The lowest of those became Zn(C2H5)* + C2H5*, 0.85 eV below the given state, which may be short-lived.", "On PET-MAD 19 of 112 starts of Zn(C2H5)2* on the clean face broke up, so it may split as it lands. Its state is only the lowest that stayed whole."]}, "run_times": ["a search for a fragment's layers with the learned potential PET-MAD (89 atoms): 1,170 s on 16 vCPUs (AMD EPYC).", "anneals by molecular dynamics, and relaxations with a learned potential, and not DFT (80 atoms): 114 s on one shared H100.", "relaxations with a learned potential, and not DFT (80 atoms): 1 s on one shared H100.", "rev-vdW-DF2 relaxation of a slab in our DFT code, 2 runs (80 atoms): 41 to 73 s each on 16 vCPUs (AMD EPYC).", "rev-vdW-DF2 single point on a slab in our DFT code, with a search for lower electronic states, 4 runs (80 to 95 atoms): 30 to 769 s each on 16 vCPUs (AMD EPYC, Intel Xeon).", "a search for a fragment's poses with the learned potential PET-MAD (95 atoms): 691 s on 16 vCPUs (AMD EPYC).", "a search for a step's saddles with the learned potential PET-MAD (95 atoms): 1,939 s on 16 vCPUs (Intel Xeon).", "rev-vdW-DF2 search for a saddle and its ends in our DFT code, with the learned potential PET-MAD choosing the steps (95 atoms): 1,330 s on 16 vCPUs (Intel Xeon).", "r²SCAN+rVV10 single point on a slab in our DFT code, with a search for lower electronic states, 2 runs (80 to 95 atoms): 274 to 284 s each on 16 vCPUs (Intel Xeon).", "optB88-vdW single point on a slab in our DFT code, with a search for lower electronic states, 2 runs (80 to 95 atoms): 66 to 253 s each on 16 vCPUs (AMD EPYC, Intel Xeon).", "RPBE single point on a slab in our DFT code, with a search for lower electronic states, 2 runs (80 to 95 atoms): 67 to 69 s each on 16 vCPUs (AMD EPYC).", "rev-vdW-DF2 force constants of an adsorbate by finite differences in our DFT code, 3 runs (95 atoms): 454 to 743 s each on 16 vCPUs (AMD EPYC)."]}